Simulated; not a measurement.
{"material": "amorphous La₀.₇Ta₀.₃O₁.₅₄N₀.₁₇ on GaN", "family": "amorphous insulators on GaN and silicon carbide", "design": {"channel": "GaN", "host": "La", "guest": "Ta", "share": 0.3, "nitrogen": 0.1}, "what": "one periodic stack of amorphous La₀.₇Ta₀.₃O₁.₅₄N₀.₁₇ and GaN(0001), with two interfaces", "formula": "Ga120La26Ta11H18N127O65", "method": "Quenched from the melt with the learned potential PET-MAD, and partly relaxed in r²SCAN with the channel's inner planes held. The barriers use this stack's line-up, HSE06 edges for the channel, and dielectric-dependent PBE0 edges for the vibrating glass. The channel is two mirrored halves, whose backs are capped with hydrogen and face each other across a gap.", "check_against_measurements": {"summary": "Barriers for holes were compared with 18 photoemission values from three groups, mostly of simple oxides on GaN. A change of insulator within one group's values was 0.63 eV off, against 1.03 eV for predicting no change, but among the metal oxides alone it was hardly better than predicting no change. Barriers for electrons failed the same check (1.6 eV off, no better than no change), and oxynitrides, the interface's own dipole and the other properties are unchecked.", "properties": {"barrier for holes": {"bar": "missed, with an error in a change of 0.63 eV, where 0.5 was allowed and predicting no change gives 1.03", "least_change_taken_as_resolved": "0.65 eV"}}, "failed": {"barrier for electrons": "an error in a change of 1.63 eV, against a bar of 0.50 and 1.60 for predicting no change"}}, "known_limit": "Against 12 measured cases on GaN and SiC, ten of this method's conduction edges were within about 0.8 eV, as often high as low. MgO's was about 3 eV too low, and that of an oxide of Al and Ti 1.5 eV too high. So a change in the barrier for electrons between insulators was no better than predicting none.", "caveats": ["By our own rule, a cell is partly crystallised if its cations' strongest Bragg peak is over half a perfect crystal's. Glassy ones have 0.15 to 0.4 of it, and some lie between.", "The hybrid's gaps of these glasses can miss those of real films by about 2 eV either way. Silica's is 9.9 eV against a measured 8.9 (Afanas'ev and Stesmans, 2000), and MgO's barriers on GaN are 2.3 eV for holes and 0.1 for electrons, against a measured 1.2 and 2.8 (Supardan and colleagues, 2019)."], "against_photoemission": "This very pair wasn't compared. In the check's La₂O₃ on GaN, the barrier for holes is 0.97 eV below one group's measured value. Nitrogen moves the valence edge, and this design may miss by another amount.", "quench_ps": 13.8, "partly_crystallised": false, "strongest_bragg_peak_of_the_cations": 0.326, "barriers_ev": {"electrons": 1.72, "holes": 0.189}, "r2scan_gap_at_one_k_point_ev": 2.045, "largest_force_left_ev_angstrom": 0.039, "structure_from_learned_potential": {"lattice_angstrom": [[9.567, 5.524, 0.0], [-9.567, 5.524, 0.0], [0.0, 0.0, 46.431]], "sites_fractional": [["Ga", 0.0023, 0.5009, 0.6037], ["Ga", 0.1691, 0.8322, 0.6033], ["Ga", 0.9989, 0.9984, 0.5962], ["Ga", 0.168, 0.3362, 0.605], ["Ga", 0.3351, 0.6636, 0.6013], ["Ga", 0.3344, 0.1658, 0.6041], ["Ga", 0.5003, 0.4988, 0.6041], ["Ga", 0.6663, 0.8317, 0.6039], ["Ga", 0.5025, 0.0017, 0.6062], ["Ga", 0.6661, 0.333, 0.6051], ["Ga", 0.8319, 0.6653, 0.6061], ["Ga", 0.8356, 0.1652, 0.6051], ["N", 0.1681, 0.6659, 0.5894], ["N", 0.3346, 0.0004, 0.5908], ["N", 0.1668, 0.1672, 0.5911], ["N", 0.3345, 0.4962, 0.5892], ["N", 0.5023, 0.8353, 0.5904], ["N", 0.4998, 0.3317, 0.5902], ["N", 0.6678, 0.6653, 0.5903], ["N", 0.8324, 0.9989, 0.5893], ["N", 0.67, 0.1677, 0.5918], ["N", 0.833, 0.4997, 0.5913], ["N", 0.9993, 0.8307, 0.5904], ["N", 1.0, 0.3325, 0.5912], ["Ga", 0.1667, 0.6662, 0.5477], ["Ga", 0.3342, 0.0002, 0.5486], ["Ga", 0.169, 0.169, 0.5477], ["Ga", 0.334, 0.4994, 0.5478], ["Ga", 0.5005, 0.8343, 0.5484], ["Ga", 0.5006, 0.3337, 0.5484], ["Ga", 0.6668, 0.6662, 0.5485], ["Ga", 0.8312, 0.9999, 0.5471], ["Ga", 0.6668, 0.1669, 0.5491], ["Ga", 0.8327, 0.4997, 0.5488], ["Ga", 0.9995, 0.8306, 0.5475], ["Ga", 0.9999, 0.3332, 0.5487], ["N", 0.0, 0.5, 0.5346], ["N", 0.1667, 0.8333, 0.5346], ["N", 0.0, 0.0, 0.5346], ["N", 0.1667, 0.3333, 0.5346], ["N", 0.3333, 0.6667, 0.5346], ["N", 0.3333, 0.1667, 0.5346], ["N", 0.5, 0.5, 0.5346], ["N", 0.6667, 0.8333, 0.5346], ["N", 0.5, 0.0, 0.5346], ["N", 0.6667, 0.3333, 0.5346], ["N", 0.8333, 0.6667, 0.5346], ["N", 0.8333, 0.1667, 0.5346], ["Ga", 0.0, 0.5, 0.4924], ["Ga", 0.1667, 0.8333, 0.4924], ["Ga", 0.0, 0.0, 0.4924], ["Ga", 0.1667, 0.3333, 0.4924], ["Ga", 0.3333, 0.6667, 0.4924], ["Ga", 0.3333, 0.1667, 0.4924], ["Ga", 0.5, 0.5, 0.4924], ["Ga", 0.6667, 0.8333, 0.4924], ["Ga", 0.5, 0.0, 0.4924], ["Ga", 0.6667, 0.3333, 0.4924], ["Ga", 0.8333, 0.6667, 0.4924], ["Ga", 0.8333, 0.1667, 0.4924], ["N", 0.1667, 0.6667, 0.4786], ["N", 0.3333, 1.0, 0.4786], ["N", 0.1667, 0.1667, 0.4786], ["N", 0.3333, 0.5, 0.4786], ["N", 0.5, 0.8333, 0.4786], ["N", 0.5, 0.3333, 0.4786], ["N", 0.6667, 0.6667, 0.4786], ["N", 0.8333, 1.0, 0.4786], ["N", 0.6667, 0.1667, 0.4786], ["N", 0.8333, 0.5, 0.4786], ["N", 0.0, 0.8333, 0.4786], ["N", 1.0, 0.3333, 0.4786], ["Ga", 0.1667, 0.6667, 0.4365], ["Ga", 0.3333, 1.0, 0.4365], ["Ga", 0.1667, 0.1667, 0.4365], ["Ga", 0.3333, 0.5, 0.4365], ["Ga", 0.5, 0.8333, 0.4365], ["Ga", 0.5, 0.3333, 0.4365], ["Ga", 0.6667, 0.6667, 0.4365], ["Ga", 0.8333, 1.0, 0.4365], ["Ga", 0.6667, 0.1667, 0.4365], ["Ga", 0.8333, 0.5, 0.4365], ["Ga", 0.0, 0.8333, 0.4365], ["Ga", 1.0, 0.3333, 0.4365], ["N", 0.0, 0.5, 0.4227], ["N", 0.1667, 0.8333, 0.4227], ["N", 0.0, 0.0, 0.4227], ["N", 0.1667, 0.3333, 0.4227], ["N", 0.3333, 0.6667, 0.4227], ["N", 0.3333, 0.1667, 0.4227], ["N", 0.5, 0.5, 0.4227], ["N", 0.6667, 0.8333, 0.4227], ["N", 0.5, 0.0, 0.4227], ["N", 0.6667, 0.3333, 0.4227], ["N", 0.8333, 0.6667, 0.4227], ["N", 0.8333, 0.1667, 0.4227], ["Ga", 0.0, 0.5, 0.3805], ["Ga", 0.1667, 0.8333, 0.3805], ["Ga", 0.0, 0.0, 0.3805], ["Ga", 0.1667, 0.3333, 0.3805], ["Ga", 0.3333, 0.6667, 0.3805], ["Ga", 0.3333, 0.1667, 0.3805], ["Ga", 0.5, 0.5, 0.3805], ["Ga", 0.6667, 0.8333, 0.3805], ["Ga", 0.5, 0.0, 0.3805], ["Ga", 0.6667, 0.3333, 0.3805], ["Ga", 0.8333, 0.6667, 0.3805], ["Ga", 0.8333, 0.1667, 0.3805], ["N", 0.1667, 0.6667, 0.3668], ["N", 0.3333, 1.0, 0.3668], ["N", 0.1667, 0.1667, 0.3668], ["N", 0.3333, 0.5, 0.3668], ["N", 0.5, 0.8333, 0.3668], ["N", 0.5, 0.3333, 0.3668], ["N", 0.6667, 0.6667, 0.3668], ["N", 0.8333, 1.0, 0.3668], ["N", 0.6667, 0.1667, 0.3668], ["N", 0.8333, 0.5, 0.3668], ["N", 0.0, 0.8333, 0.3668], ["N", 1.0, 0.3333, 0.3668], ["H", 0.3333, 1.0, 0.3448], ["H", 0.1667, 0.1667, 0.3448], ["H", 0.3333, 0.5, 0.3448], ["H", 0.5, 0.8333, 0.3448], ["H", 0.6667, 0.6667, 0.3448], ["H", 0.6667, 0.1667, 0.3448], ["H", 0.8333, 0.5, 0.3448], ["H", 0.0, 0.8333, 0.3448], ["H", 1.0, 0.3333, 0.3448], ["Ga", 0.9982, 0.5084, 0.0012], ["Ga", 0.1695, 0.8344, 0.0], ["Ga", 0.9899, 0.0008, 0.9987], ["Ga", 0.1683, 0.332, 0.0098], ["Ga", 0.3226, 0.6532, 0.0011], ["Ga", 0.328, 0.1625, 0.9969], ["Ga", 0.5001, 0.4958, 0.9993], ["Ga", 0.6579, 0.8242, 0.0018], ["Ga", 0.5053, 0.9987, 0.9991], ["Ga", 0.6646, 0.3318, 0.9985], ["Ga", 0.831, 0.6665, 0.9993], ["Ga", 0.8373, 0.1745, 0.0001], ["N", 0.1642, 0.6676, 0.0151], ["N", 0.3374, 0.0022, 0.0126], ["N", 0.1615, 0.1607, 0.0138], ["N", 0.3374, 0.4965, 0.0155], ["N", 0.4909, 0.8245, 0.0138], ["N", 0.4961, 0.3275, 0.0123], ["N", 0.6652, 0.6619, 0.0143], ["N", 0.8242, 0.9994, 0.0136], ["N", 0.6685, 0.1693, 0.0132], ["N", 0.8279, 0.4992, 0.0138], ["N", 0.9987, 0.8353, 0.0121], ["N", 0.0039, 0.3413, 0.0143], ["Ga", 0.1665, 0.6673, 0.0566], ["Ga", 0.3345, 0.0006, 0.0551], ["Ga", 0.1666, 0.1629, 0.0567], ["Ga", 0.3367, 0.5022, 0.0576], ["Ga", 0.4989, 0.8328, 0.0559], ["Ga", 0.4995, 0.3322, 0.055], ["Ga", 0.6669, 0.6658, 0.0562], ["Ga", 0.8322, 0.9999, 0.0558], ["Ga", 0.6663, 0.1671, 0.0556], ["Ga", 0.8317, 0.4998, 0.0559], ["Ga", 0.9998, 0.8332, 0.0552], ["Ga", 0.9983, 0.3343, 0.0573], ["N", 0.0, 0.5, 0.0697], ["N", 0.1667, 0.8333, 0.0697], ["N", 0.0, 0.0, 0.0697], ["N", 0.1667, 0.3333, 0.0697], ["N", 0.3333, 0.6667, 0.0697], ["N", 0.3333, 0.1667, 0.0697], ["N", 0.5, 0.5, 0.0697], ["N", 0.6667, 0.8333, 0.0697], ["N", 0.5, 0.0, 0.0697], ["N", 0.6667, 0.3333, 0.0697], ["N", 0.8333, 0.6667, 0.0697], ["N", 0.8333, 0.1667, 0.0697], ["Ga", 0.0, 0.5, 0.1119], ["Ga", 0.1667, 0.8333, 0.1119], ["Ga", 0.0, 0.0, 0.1119], ["Ga", 0.1667, 0.3333, 0.1119], ["Ga", 0.3333, 0.6667, 0.1119], ["Ga", 0.3333, 0.1667, 0.1119], ["Ga", 0.5, 0.5, 0.1119], ["Ga", 0.6667, 0.8333, 0.1119], ["Ga", 0.5, 0.0, 0.1119], ["Ga", 0.6667, 0.3333, 0.1119], ["Ga", 0.8333, 0.6667, 0.1119], ["Ga", 0.8333, 0.1667, 0.1119], ["N", 0.1667, 0.6667, 0.1257], ["N", 0.3333, 1.0, 0.1257], ["N", 0.1667, 0.1667, 0.1257], ["N", 0.3333, 0.5, 0.1257], ["N", 0.5, 0.8333, 0.1257], ["N", 0.5, 0.3333, 0.1257], ["N", 0.6667, 0.6667, 0.1257], ["N", 0.8333, 1.0, 0.1257], ["N", 0.6667, 0.1667, 0.1257], ["N", 0.8333, 0.5, 0.1257], ["N", 0.0, 0.8333, 0.1257], ["N", 1.0, 0.3333, 0.1257], ["Ga", 0.1667, 0.6667, 0.1678], ["Ga", 0.3333, 1.0, 0.1678], ["Ga", 0.1667, 0.1667, 0.1678], ["Ga", 0.3333, 0.5, 0.1678], ["Ga", 0.5, 0.8333, 0.1678], ["Ga", 0.5, 0.3333, 0.1678], ["Ga", 0.6667, 0.6667, 0.1678], ["Ga", 0.8333, 1.0, 0.1678], ["Ga", 0.6667, 0.1667, 0.1678], ["Ga", 0.8333, 0.5, 0.1678], ["Ga", 0.0, 0.8333, 0.1678], ["Ga", 1.0, 0.3333, 0.1678], ["N", 0.0, 0.5, 0.1816], ["N", 0.1667, 0.8333, 0.1816], ["N", 0.0, 0.0, 0.1816], ["N", 0.1667, 0.3333, 0.1816], ["N", 0.3333, 0.6667, 0.1816], ["N", 0.3333, 0.1667, 0.1816], ["N", 0.5, 0.5, 0.1816], ["N", 0.6667, 0.8333, 0.1816], ["N", 0.5, 0.0, 0.1816], ["N", 0.6667, 0.3333, 0.1816], ["N", 0.8333, 0.6667, 0.1816], ["N", 0.8333, 0.1667, 0.1816], ["Ga", 0.0, 0.5, 0.2237], ["Ga", 0.1667, 0.8333, 0.2237], ["Ga", 0.0, 0.0, 0.2237], ["Ga", 0.1667, 0.3333, 0.2237], ["Ga", 0.3333, 0.6667, 0.2237], ["Ga", 0.3333, 0.1667, 0.2237], ["Ga", 0.5, 0.5, 0.2237], ["Ga", 0.6667, 0.8333, 0.2237], ["Ga", 0.5, 0.0, 0.2237], ["Ga", 0.6667, 0.3333, 0.2237], ["Ga", 0.8333, 0.6667, 0.2237], ["Ga", 0.8333, 0.1667, 0.2237], ["N", 0.1667, 0.6667, 0.2375], ["N", 0.3333, 1.0, 0.2375], ["N", 0.1667, 0.1667, 0.2375], ["N", 0.3333, 0.5, 0.2375], ["N", 0.5, 0.8333, 0.2375], ["N", 0.5, 0.3333, 0.2375], ["N", 0.6667, 0.6667, 0.2375], ["N", 0.8333, 1.0, 0.2375], ["N", 0.6667, 0.1667, 0.2375], ["N", 0.8333, 0.5, 0.2375], ["N", 0.0, 0.8333, 0.2375], ["N", 1.0, 0.3333, 0.2375], ["H", 0.3333, 1.0, 0.2595], ["H", 0.1667, 0.1667, 0.2595], ["H", 0.3333, 0.5, 0.2595], ["H", 0.5, 0.8333, 0.2595], ["H", 0.6667, 0.6667, 0.2595], ["H", 0.6667, 0.1667, 0.2595], ["H", 0.8333, 0.5, 0.2595], ["H", 0.0, 0.8333, 0.2595], ["H", 1.0, 0.3333, 0.2595], ["O", 0.8068, 0.7522, 0.8238], ["O", 0.6091, 0.8352, 0.7859], ["O", 0.6443, 0.7885, 0.962], ["La", 0.8554, 0.0113, 0.7984], ["Ta", 0.9966, 0.6581, 0.6646], ["Ta", 0.6703, 0.6713, 0.6666], ["O", 0.437, 0.8516, 0.7211], ["O", 0.6991, 0.6159, 0.7556], ["La", 0.0362, 0.8872, 0.9333], ["La", 0.1162, 0.1726, 0.8605], ["Ta", 0.4869, 0.3234, 0.6656], ["O", 0.1552, 0.8148, 0.6426], ["O", 0.5094, 0.5012, 0.9595], ["O", 0.4685, 0.1134, 0.7903], ["O", 0.8513, 0.1308, 0.6437], ["O", 0.6556, 0.002, 0.8904], ["O", 0.881, 0.2138, 0.9615], ["O", 0.1344, 0.7787, 0.6948], ["O", 0.2721, 0.0192, 0.839], ["La", 0.5762, 0.1066, 0.7224], ["La", 0.0475, 0.8453, 0.854], ["O", 0.7628, 0.501, 0.8054], ["N", 0.8405, 0.6718, 0.6481], ["La", 0.6782, 0.8282, 0.868], ["La", 0.4488, 0.2549, 0.8293], ["La", 0.1928, 0.0346, 0.7005], ["O", 0.6339, 0.3281, 0.6449], ["O", 0.6692, 0.5035, 0.9131], ["O", 0.6305, 0.5039, 0.6969], ["O", 0.3024, 0.1616, 0.9579], ["N", 0.8867, 0.3991, 0.9082], ["O", 0.4444, 0.7292, 0.8502], ["La", 0.8175, 0.2178, 0.8603], ["La", 0.7512, 0.0081, 0.9378], ["La", 0.3452, 0.5049, 0.8755], ["O", 0.2579, 0.9611, 0.7389], ["O", 0.4102, 0.5591, 0.7541], ["N", 0.9558, 0.6688, 0.9001], ["La", 0.1912, 0.6335, 0.8184], ["La", 0.4457, 0.227, 0.9211], ["O", 0.0776, 0.9932, 0.8893], ["O", 0.8215, 0.6588, 0.9578], ["O", 0.7842, 0.8146, 0.9127], ["O", 0.77, 0.8067, 0.6966], ["N", 0.3339, 0.822, 0.7876], ["Ta", 0.3237, 0.4994, 0.6683], ["O", 0.9629, 0.2468, 0.7512], ["O", 0.5443, 0.5184, 0.847], ["O", 0.5123, 0.6567, 0.9086], ["La", 0.5022, 0.6008, 0.8039], ["O", 0.2022, 0.5928, 0.9071], ["O", 0.0463, 0.7522, 0.8048], ["O", 0.3347, 0.3531, 0.6898], ["O", 0.7259, 0.0375, 0.6994], ["Ta", 0.8241, 0.4897, 0.9352], ["O", 0.999, 0.061, 0.6833], ["La", 0.2044, 0.709, 0.7413], ["O", 0.3377, 0.6444, 0.6406], ["O", 0.9156, 0.2457, 0.8132], ["N", 0.5046, 0.5, 0.6457], ["Ta", 0.0398, 0.5678, 0.8866], ["Ta", 0.8641, 0.6898, 0.788], ["Ta", 0.8109, 0.9898, 0.6709], ["O", 0.1822, 0.8293, 0.9607], ["La", 0.0818, 0.3894, 0.939], ["O", 0.3715, 0.9964, 0.9074], ["O", 0.8702, 0.0265, 0.8501], ["O", 0.9611, 0.0071, 0.96], ["Ta", 0.5237, 0.9708, 0.7922], ["Ta", 0.639, 0.6494, 0.9348], ["O", 0.4956, 0.6605, 0.6873], ["O", 0.106, 0.5141, 0.7759], ["O", 0.9299, 0.8724, 0.7717], ["O", 0.67, 0.0778, 0.7641], ["La", 0.8525, 0.355, 0.7786], ["O", 0.1812, 0.7413, 0.8627], ["O", 0.0781, 0.3207, 0.8877], ["O", 0.2704, 0.592, 0.9638], ["O", 0.9007, 0.5389, 0.6972], ["O", 0.9565, 0.4903, 0.85], ["O", 0.9334, 0.6126, 0.7548], ["O", 0.449, 0.1992, 0.6988], ["La", 0.4388, 0.3708, 0.7397], ["O", 0.1964, 0.2057, 0.7372], ["O", 0.542, 0.9864, 0.9606], ["O", 0.6075, 0.0183, 0.8289], ["O", 0.6754, 0.3432, 0.9573], ["La", 0.1621, 0.3254, 0.7832], ["O", 0.1852, 0.3585, 0.6441], ["Ta", 0.7752, 0.529, 0.727], ["La", 0.2078, 0.9874, 0.7847], ["La", 0.5904, 0.7678, 0.7338], ["O", 0.2097, 0.5216, 0.6961], ["O", 0.1052, 0.1159, 0.8082], ["La", 0.0549, 0.2747, 0.7089], ["O", 0.0092, 0.5231, 0.6434], ["O", 0.3497, 0.2887, 0.88], ["O", 0.4961, 0.9957, 0.6452], ["O", 0.6317, 0.2761, 0.8584], ["O", 0.9732, 0.5144, 0.9612], ["O", 0.2629, 0.4625, 0.8257], ["O", 0.338, 0.1835, 0.6443], ["La", 0.3476, 0.8025, 0.9375], ["La", 0.4217, 0.9403, 0.8646], ["N", 0.6885, 0.3494, 0.7397], ["La", 0.3638, 0.8192, 0.6713], ["La", 0.7404, 0.5144, 0.8589], ["N", 0.6932, 0.8315, 0.6442], ["O", 0.4035, 0.3531, 0.7896]]}, "structure_after_r2scan": {"lattice_angstrom": [[9.567, 5.524, 0.0], [-9.567, 5.524, 0.0], [0.0, 0.0, 46.431]], "sites_fractional": [["Ga", 0.0026, 0.5018, 0.6039], ["Ga", 0.1693, 0.8332, 0.6033], ["Ga", 0.9995, 0.9996, 0.597], ["Ga", 0.1687, 0.337, 0.6053], ["Ga", 0.3353, 0.6643, 0.6016], ["Ga", 0.3356, 0.167, 0.6047], ["Ga", 0.5014, 0.4999, 0.6045], ["Ga", 0.6677, 0.8331, 0.6042], ["Ga", 0.5039, 0.0029, 0.6063], ["Ga", 0.6671, 0.3338, 0.6058], ["Ga", 0.8326, 0.6661, 0.6065], ["Ga", 0.8372, 0.166, 0.605], ["N", 0.1685, 0.6666, 0.5894], ["N", 0.3356, 0.0016, 0.5909], ["N", 0.168, 0.1682, 0.5912], ["N", 0.3353, 0.4973, 0.5892], ["N", 0.5028, 0.8358, 0.5904], ["N", 0.501, 0.3325, 0.5904], ["N", 0.669, 0.6664, 0.5903], ["N", 0.8332, 0.9999, 0.589], ["N", 0.6715, 0.1692, 0.5918], ["N", 0.8334, 0.5004, 0.5913], ["N", 0.9996, 0.8319, 0.5904], ["N", 0.0013, 0.334, 0.5911], ["Ga", 0.1667, 0.6662, 0.5479], ["Ga", 0.3344, 0.0006, 0.5489], ["Ga", 0.169, 0.1691, 0.5481], ["Ga", 0.3341, 0.4995, 0.548], ["Ga", 0.5007, 0.8344, 0.5486], ["Ga", 0.5008, 0.3338, 0.5487], ["Ga", 0.667, 0.6663, 0.5488], ["Ga", 0.8314, 0.9999, 0.5473], ["Ga", 0.667, 0.1673, 0.5494], ["Ga", 0.8326, 0.4998, 0.5491], ["Ga", 0.9993, 0.8308, 0.5478], ["Ga", 0.0002, 0.3336, 0.5489], ["N", 0.0, 0.5, 0.5346], ["N", 0.1667, 0.8333, 0.5346], ["N", 0.0, 0.0, 0.5346], ["N", 0.1667, 0.3333, 0.5346], ["N", 0.3333, 0.6667, 0.5346], ["N", 0.3333, 0.1667, 0.5346], ["N", 0.5, 0.5, 0.5346], ["N", 0.6667, 0.8333, 0.5346], ["N", 0.5, 0.0, 0.5346], ["N", 0.6667, 0.3333, 0.5346], ["N", 0.8333, 0.6667, 0.5346], ["N", 0.8333, 0.1667, 0.5346], ["Ga", 0.0, 0.5, 0.4924], ["Ga", 0.1667, 0.8333, 0.4924], ["Ga", 0.0, 0.0, 0.4924], ["Ga", 0.1667, 0.3333, 0.4924], ["Ga", 0.3333, 0.6667, 0.4924], ["Ga", 0.3333, 0.1667, 0.4924], ["Ga", 0.5, 0.5, 0.4924], ["Ga", 0.6667, 0.8333, 0.4924], ["Ga", 0.5, 0.0, 0.4924], ["Ga", 0.6667, 0.3333, 0.4924], ["Ga", 0.8333, 0.6667, 0.4924], ["Ga", 0.8333, 0.1667, 0.4924], ["N", 0.1667, 0.6667, 0.4786], ["N", 0.3333, 1.0, 0.4786], ["N", 0.1667, 0.1667, 0.4786], ["N", 0.3333, 0.5, 0.4786], ["N", 0.5, 0.8333, 0.4786], ["N", 0.5, 0.3333, 0.4786], ["N", 0.6667, 0.6667, 0.4786], ["N", 0.8333, 1.0, 0.4786], ["N", 0.6667, 0.1667, 0.4786], ["N", 0.8333, 0.5, 0.4786], ["N", 0.0, 0.8333, 0.4786], ["N", 1.0, 0.3333, 0.4786], ["Ga", 0.1667, 0.6667, 0.4365], ["Ga", 0.3333, 1.0, 0.4365], ["Ga", 0.1667, 0.1667, 0.4365], ["Ga", 0.3333, 0.5, 0.4365], ["Ga", 0.5, 0.8333, 0.4365], ["Ga", 0.5, 0.3333, 0.4365], ["Ga", 0.6667, 0.6667, 0.4365], ["Ga", 0.8333, 1.0, 0.4365], ["Ga", 0.6667, 0.1667, 0.4365], ["Ga", 0.8333, 0.5, 0.4365], ["Ga", 0.0, 0.8333, 0.4365], ["Ga", 1.0, 0.3333, 0.4365], ["N", 0.0, 0.5, 0.4227], ["N", 0.1667, 0.8333, 0.4227], ["N", 0.0, 0.0, 0.4227], ["N", 0.1667, 0.3333, 0.4227], ["N", 0.3333, 0.6667, 0.4227], ["N", 0.3333, 0.1667, 0.4227], ["N", 0.5, 0.5, 0.4227], ["N", 0.6667, 0.8333, 0.4227], ["N", 0.5, 0.0, 0.4227], ["N", 0.6667, 0.3333, 0.4227], ["N", 0.8333, 0.6667, 0.4227], ["N", 0.8333, 0.1667, 0.4227], ["Ga", 0.0, 0.5, 0.3805], ["Ga", 0.1667, 0.8333, 0.3805], ["Ga", 0.0, 0.0, 0.3805], ["Ga", 0.1667, 0.3333, 0.3805], ["Ga", 0.3333, 0.6667, 0.3805], ["Ga", 0.3333, 0.1667, 0.3805], ["Ga", 0.5, 0.5, 0.3805], ["Ga", 0.6667, 0.8333, 0.3805], ["Ga", 0.5, 0.0, 0.3805], ["Ga", 0.6667, 0.3333, 0.3805], ["Ga", 0.8333, 0.6667, 0.3805], ["Ga", 0.8333, 0.1667, 0.3805], ["N", 0.1667, 0.6667, 0.3668], ["N", 0.3333, 1.0, 0.3668], ["N", 0.1667, 0.1667, 0.3668], ["N", 0.3333, 0.5, 0.3668], ["N", 0.5, 0.8333, 0.3668], ["N", 0.5, 0.3333, 0.3668], ["N", 0.6667, 0.6667, 0.3668], ["N", 0.8333, 1.0, 0.3668], ["N", 0.6667, 0.1667, 0.3668], ["N", 0.8333, 0.5, 0.3668], ["N", 0.0, 0.8333, 0.3668], ["N", 1.0, 0.3333, 0.3668], ["H", 0.3333, 1.0, 0.3448], ["H", 0.1667, 0.1667, 0.3448], ["H", 0.3333, 0.5, 0.3448], ["H", 0.5, 0.8333, 0.3448], ["H", 0.6667, 0.6667, 0.3448], ["H", 0.6667, 0.1667, 0.3448], ["H", 0.8333, 0.5, 0.3448], ["H", 0.0, 0.8333, 0.3448], ["H", 1.0, 0.3333, 0.3448], ["Ga", 0.9981, 0.5095, 0.0009], ["Ga", 0.172, 0.8353, 0.9997], ["Ga", 0.9904, 0.0019, 0.999], ["Ga", 0.1684, 0.3337, 0.009], ["Ga", 0.3231, 0.6549, 0.0005], ["Ga", 0.3293, 0.164, 0.9972], ["Ga", 0.5012, 0.4977, 0.9992], ["Ga", 0.6588, 0.8261, 0.0016], ["Ga", 0.5064, 0.0, 0.9989], ["Ga", 0.6653, 0.334, 0.9979], ["Ga", 0.8313, 0.6681, 0.9989], ["Ga", 0.8378, 0.1755, 0.0], ["N", 0.1645, 0.6679, 0.0152], ["N", 0.3389, 0.0035, 0.0129], ["N", 0.1622, 0.1629, 0.014], ["N", 0.3378, 0.4978, 0.0153], ["N", 0.4916, 0.8254, 0.0139], ["N", 0.4973, 0.3295, 0.0126], ["N", 0.6662, 0.6639, 0.0145], ["N", 0.8247, 0.0008, 0.0139], ["N", 0.6693, 0.1714, 0.0132], ["N", 0.8281, 0.5008, 0.0138], ["N", 0.0005, 0.8363, 0.0121], ["N", 0.0041, 0.3427, 0.0145], ["Ga", 0.1665, 0.6673, 0.0563], ["Ga", 0.3347, 0.0007, 0.0549], ["Ga", 0.1666, 0.1635, 0.0564], ["Ga", 0.3367, 0.5023, 0.0571], ["Ga", 0.4988, 0.8328, 0.0557], ["Ga", 0.4998, 0.3325, 0.0548], ["Ga", 0.6671, 0.6661, 0.0559], ["Ga", 0.832, 1.0, 0.0557], ["Ga", 0.6663, 0.1675, 0.0553], ["Ga", 0.8315, 0.5, 0.0556], ["Ga", 0.9999, 0.8331, 0.0548], ["Ga", 0.9985, 0.3347, 0.057], ["N", 0.0, 0.5, 0.0697], ["N", 0.1667, 0.8333, 0.0697], ["N", 0.0, 0.0, 0.0697], ["N", 0.1667, 0.3333, 0.0697], ["N", 0.3333, 0.6667, 0.0697], ["N", 0.3333, 0.1667, 0.0697], ["N", 0.5, 0.5, 0.0697], ["N", 0.6667, 0.8333, 0.0697], ["N", 0.5, 0.0, 0.0697], ["N", 0.6667, 0.3333, 0.0697], ["N", 0.8333, 0.6667, 0.0697], ["N", 0.8333, 0.1667, 0.0697], ["Ga", 0.0, 0.5, 0.1119], ["Ga", 0.1667, 0.8333, 0.1119], ["Ga", 0.0, 0.0, 0.1119], ["Ga", 0.1667, 0.3333, 0.1119], ["Ga", 0.3333, 0.6667, 0.1119], ["Ga", 0.3333, 0.1667, 0.1119], ["Ga", 0.5, 0.5, 0.1119], ["Ga", 0.6667, 0.8333, 0.1119], ["Ga", 0.5, 0.0, 0.1119], ["Ga", 0.6667, 0.3333, 0.1119], ["Ga", 0.8333, 0.6667, 0.1119], ["Ga", 0.8333, 0.1667, 0.1119], ["N", 0.1667, 0.6667, 0.1257], ["N", 0.3333, 1.0, 0.1257], ["N", 0.1667, 0.1667, 0.1257], ["N", 0.3333, 0.5, 0.1257], ["N", 0.5, 0.8333, 0.1257], ["N", 0.5, 0.3333, 0.1257], ["N", 0.6667, 0.6667, 0.1257], ["N", 0.8333, 1.0, 0.1257], ["N", 0.6667, 0.1667, 0.1257], ["N", 0.8333, 0.5, 0.1257], ["N", 0.0, 0.8333, 0.1257], ["N", 1.0, 0.3333, 0.1257], ["Ga", 0.1667, 0.6667, 0.1678], ["Ga", 0.3333, 1.0, 0.1678], ["Ga", 0.1667, 0.1667, 0.1678], ["Ga", 0.3333, 0.5, 0.1678], ["Ga", 0.5, 0.8333, 0.1678], ["Ga", 0.5, 0.3333, 0.1678], ["Ga", 0.6667, 0.6667, 0.1678], ["Ga", 0.8333, 1.0, 0.1678], ["Ga", 0.6667, 0.1667, 0.1678], ["Ga", 0.8333, 0.5, 0.1678], ["Ga", 0.0, 0.8333, 0.1678], ["Ga", 1.0, 0.3333, 0.1678], ["N", 0.0, 0.5, 0.1816], ["N", 0.1667, 0.8333, 0.1816], ["N", 0.0, 0.0, 0.1816], ["N", 0.1667, 0.3333, 0.1816], ["N", 0.3333, 0.6667, 0.1816], ["N", 0.3333, 0.1667, 0.1816], ["N", 0.5, 0.5, 0.1816], ["N", 0.6667, 0.8333, 0.1816], ["N", 0.5, 0.0, 0.1816], ["N", 0.6667, 0.3333, 0.1816], ["N", 0.8333, 0.6667, 0.1816], ["N", 0.8333, 0.1667, 0.1816], ["Ga", 0.0, 0.5, 0.2237], ["Ga", 0.1667, 0.8333, 0.2237], ["Ga", 0.0, 0.0, 0.2237], ["Ga", 0.1667, 0.3333, 0.2237], ["Ga", 0.3333, 0.6667, 0.2237], ["Ga", 0.3333, 0.1667, 0.2237], ["Ga", 0.5, 0.5, 0.2237], ["Ga", 0.6667, 0.8333, 0.2237], ["Ga", 0.5, 0.0, 0.2237], ["Ga", 0.6667, 0.3333, 0.2237], ["Ga", 0.8333, 0.6667, 0.2237], ["Ga", 0.8333, 0.1667, 0.2237], ["N", 0.1667, 0.6667, 0.2375], ["N", 0.3333, 1.0, 0.2375], ["N", 0.1667, 0.1667, 0.2375], ["N", 0.3333, 0.5, 0.2375], ["N", 0.5, 0.8333, 0.2375], ["N", 0.5, 0.3333, 0.2375], ["N", 0.6667, 0.6667, 0.2375], ["N", 0.8333, 1.0, 0.2375], ["N", 0.6667, 0.1667, 0.2375], ["N", 0.8333, 0.5, 0.2375], ["N", 0.0, 0.8333, 0.2375], ["N", 1.0, 0.3333, 0.2375], ["H", 0.3333, 1.0, 0.2595], ["H", 0.1667, 0.1667, 0.2595], ["H", 0.3333, 0.5, 0.2595], ["H", 0.5, 0.8333, 0.2595], ["H", 0.6667, 0.6667, 0.2595], ["H", 0.6667, 0.1667, 0.2595], ["H", 0.8333, 0.5, 0.2595], ["H", 0.0, 0.8333, 0.2595], ["H", 1.0, 0.3333, 0.2595], ["O", 0.8026, 0.773, 0.8219], ["O", 0.6152, 0.8502, 0.7838], ["O", 0.6482, 0.7937, 0.9623], ["La", 0.8558, 0.023, 0.7998], ["Ta", 0.9976, 0.6596, 0.6646], ["Ta", 0.6702, 0.6744, 0.6664], ["O", 0.4565, 0.8849, 0.7186], ["O", 0.7017, 0.6323, 0.756], ["La", 0.0451, 0.8936, 0.9344], ["La", 0.1213, 0.1801, 0.8612], ["Ta", 0.4896, 0.3277, 0.6661], ["O", 0.1549, 0.8167, 0.6423], ["O", 0.5115, 0.5055, 0.9599], ["O", 0.473, 0.1259, 0.795], ["O", 0.8616, 0.1332, 0.6429], ["O", 0.6593, 0.0146, 0.8911], ["O", 0.8846, 0.2154, 0.9619], ["O", 0.1403, 0.7801, 0.6943], ["O", 0.263, 0.0347, 0.8405], ["La", 0.6178, 0.1363, 0.7182], ["La", 0.0404, 0.8554, 0.8555], ["O", 0.7607, 0.5188, 0.8065], ["N", 0.8402, 0.6726, 0.6482], ["La", 0.6729, 0.8368, 0.867], ["La", 0.4452, 0.2677, 0.8298], ["La", 0.2015, 0.0318, 0.7009], ["O", 0.6373, 0.3319, 0.6454], ["O", 0.6652, 0.5063, 0.9135], ["O", 0.6314, 0.5121, 0.6969], ["O", 0.3029, 0.1606, 0.9586], ["N", 0.8879, 0.4064, 0.9081], ["O", 0.4352, 0.7521, 0.854], ["La", 0.8212, 0.2278, 0.8608], ["La", 0.7544, 0.0118, 0.9371], ["La", 0.3465, 0.52, 0.8753], ["O", 0.2283, 0.9442, 0.741], ["O", 0.4117, 0.5725, 0.7535], ["N", 0.9501, 0.673, 0.902], ["La", 0.1995, 0.6551, 0.8199], ["La", 0.4472, 0.2368, 0.9212], ["O", 0.0851, 0.0046, 0.8916], ["O", 0.8216, 0.6645, 0.9581], ["O", 0.7804, 0.8162, 0.9118], ["O", 0.7712, 0.8122, 0.6963], ["N", 0.3421, 0.8364, 0.7875], ["Ta", 0.3236, 0.5026, 0.6684], ["O", 0.9715, 0.2763, 0.75], ["O", 0.5555, 0.5572, 0.8494], ["O", 0.5057, 0.6657, 0.9109], ["La", 0.5147, 0.6146, 0.8023], ["O", 0.2001, 0.5997, 0.9068], ["O", 0.0459, 0.7676, 0.8062], ["O", 0.3394, 0.3579, 0.6897], ["O", 0.7777, 0.0702, 0.7005], ["Ta", 0.8257, 0.4975, 0.9348], ["O", 0.0151, 0.0551, 0.6798], ["La", 0.2039, 0.7167, 0.7424], ["O", 0.3372, 0.6465, 0.6406], ["O", 0.9185, 0.2592, 0.8134], ["N", 0.5068, 0.5036, 0.6456], ["Ta", 0.0392, 0.5801, 0.8866], ["Ta", 0.8669, 0.7079, 0.7882], ["Ta", 0.8286, 0.9947, 0.6703], ["O", 0.1909, 0.8314, 0.9608], ["La", 0.0794, 0.3962, 0.9377], ["O", 0.3783, 0.0065, 0.9083], ["O", 0.8772, 0.0366, 0.8514], ["O", 0.9612, 0.0062, 0.9606], ["Ta", 0.53, 0.9863, 0.7917], ["Ta", 0.6385, 0.6546, 0.9344], ["O", 0.4944, 0.666, 0.6868], ["O", 0.1084, 0.5335, 0.7782], ["O", 0.9376, 0.8907, 0.772], ["O", 0.6715, 0.0987, 0.7634], ["La", 0.8557, 0.3747, 0.7801], ["O", 0.1775, 0.7566, 0.8645], ["O", 0.0796, 0.3265, 0.888], ["O", 0.271, 0.5951, 0.9636], ["O", 0.9008, 0.5473, 0.6977], ["O", 0.9551, 0.5033, 0.8501], ["O", 0.9351, 0.6256, 0.7556], ["O", 0.4557, 0.2044, 0.6994], ["La", 0.443, 0.3803, 0.7396], ["O", 0.2001, 0.2086, 0.7382], ["O", 0.5469, 0.9867, 0.9612], ["O", 0.6193, 0.0215, 0.8283], ["O", 0.6754, 0.3492, 0.9574], ["La", 0.1649, 0.3451, 0.7836], ["O", 0.187, 0.3603, 0.644], ["Ta", 0.7783, 0.5439, 0.7277], ["La", 0.2035, 0.0042, 0.7856], ["La", 0.5916, 0.7797, 0.7334], ["O", 0.2077, 0.52, 0.696], ["O", 0.1094, 0.1377, 0.8087], ["La", 0.0601, 0.2712, 0.7092], ["O", 0.0074, 0.5233, 0.6434], ["O", 0.358, 0.3055, 0.8802], ["O", 0.5027, 0.0023, 0.6451], ["O", 0.6254, 0.2791, 0.8592], ["O", 0.9712, 0.5177, 0.9615], ["O", 0.2758, 0.4853, 0.8253], ["O", 0.3426, 0.1867, 0.6446], ["La", 0.3564, 0.8066, 0.9358], ["La", 0.4263, 0.9637, 0.8639], ["N", 0.6899, 0.365, 0.7406], ["La", 0.3669, 0.824, 0.6713], ["La", 0.7357, 0.5197, 0.86], ["N", 0.6979, 0.8363, 0.644], ["O", 0.4099, 0.3684, 0.7895]]}, "definitions": "The barrier for holes is the channel's valence edge less the insulator's, and that for electrons is the insulator's conduction edge less the channel's. By our own rule, the glass's valence edge passes over one filled level for every 20 anions, which in oxides usually puts it 0.2 to 0.7 eV under the highest, and with nitrogen can put it further. Its conduction edge passes over up to as many empty levels that are spread over fewer than ten atoms.", "run_times": ["r²SCAN and HSE06 on the channel's crystal (4 atoms): 11 s on 16 vCPUs (Intel Xeon).", "melt, quench and vibrations of the glass with PET-MAD, 6 runs (92 atoms): 1,870 to 2,048 s each on 4 vCPUs (AMD EPYC).", "r²SCAN relaxation of the glass in the DFT code, 6 runs (92 atoms): 279 to 1,117 s each on 16 vCPUs (AMD EPYC, Intel Xeon).", "levels of the glass in the DFT code, once with HSE06 and twice with dielectric-dependent PBE0, 6 runs (92 atoms): 365 to 892 s each on 16 vCPUs (Intel Xeon).", "melt and quench of the insulator on the channel with PET-MAD, 10 runs (277 atoms): 1,135 to 2,462 s each on 16 vCPUs (AMD EPYC).", "r²SCAN relaxation of the stack in the DFT code, 10 runs (367 atoms): 418 to 1,374 s each on 16 vCPUs (AMD EPYC, Intel Xeon)."]}